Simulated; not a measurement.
{"formula": "ScZr14Nb", "space_group": "Amm2", "property": "Bader charges", "method": {"name": "r²SCAN, with Bader's analysis of the density", "program": "our DFT code", "known_error": "In our tests on over 100 crystals, our DFT code's and VASP's mean charges of an element differed by 0.01 e in the median, and by about 0.3 e at most, in perchlorates, where our DFT code's match a calculation with all the electrons."}, "notes": ["Sites are numbered by element in the order of the structure's list, and are given only where an element's atoms differ by 0.05 e or more.", "A Bader charge is not an oxidation state: in a salt it's usually smaller, and in an alloy it also counts how the atoms share the space.", "Our own script averages the atoms' charges, and gives any maximum of the density on a bond between two like atoms of a non-metal or metalloid to those atoms.", "Electrons between the atoms, as in an electride, count as an atom's unless the density has a maximum there."], "structure": {"cell": {"a": 9.68, "b": 7.887, "c": 9.668}, "sites": [["Sc", "2a", 0, 0, 0], ["Zr", "2b", 0.5, 0, 0.0084], ["Zr", "2b", 0.5, 0, 0.566], ["Zr", "4c", 0.2319, 0, 0.2289], ["Zr", "4c", 0.2687, 0, 0.7773], ["Zr", "4d", 0, 0.2127, 0.7252], ["Zr", "4e", 0.5, 0.2081, 0.2813], ["Zr", "8f", 0.2446, 0.2146, 0.5029], ["Nb", "2a", 0, 0, 0.4422]], "relaxed_in": "r²SCAN", "starting_structure": "a calculated one from the Alexandria database"}, "values": {"mean_charges_e": {"Sc": 1.21, "Zr": 0.04, "Nb": -1.8}, "charges_of_unlike_sites_e": {"Zr1": 0.24, "Zr2": -0.6, "Zr3": 0.06, "Zr4": -0.15, "Zr5": 0.09, "Zr6": 0.02, "Zr7": 0.22}, "mean_basin_volumes_Å3": {"Sc": 13.5, "Zr": 23.2, "Nb": 31.0}}, "ground_state": {"method": "r²SCAN", "program": "our DFT code", "energy_above_hull_meV_per_atom": 86, "magnetic_order": "none"}, "run_times": {"this_property": ["Our DFT code, r²SCAN single point with Bader charges (16 atoms, 240 k-points): 43 s on 16 vCPUs (AMD EPYC)."]}}